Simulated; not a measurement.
{"formula": "Li3IrO4", "space_group": "C2/m", "property": "magnetic ground state among collinear orders", "method": {"name": "r²SCAN", "program": "The DFT code, and the DFT code for spin–orbit coupling, in r²SCAN's locally collinear form", "known_error": "On insulators without a U in our tests, it told rightly whether a magnet has a net moment or is an antiferromagnet in 124 of 135, missed measured ordered moments by 0.4 μB on average, and gave an order to 9 of 22 that really have none. Its competing phases and elements may have used any of our builds. Put on one zero, their energies agreed within 0.13 meV per atom in nine of ten, but about one magnetic run in fifty ended in another state."}, "notes": ["The moments are spins alone, and a site's is that within a sphere whose radius is about 0.4 of its atom's shortest bond. That holds only a third to three quarters of a 4d or 5d ion's spin.", "A label such as O1 counts that element's sites, in the structure's order.", "The values with spin–orbit coupling rest on a further run, with no atom moved and the spins started along c. All the others leave it out.", "With spin–orbit coupling a gap in r²SCAN is usually too narrow, so it needn't be nearer the real one than the gap without.", "The magnetic orders were compared without spin–orbit coupling, which is strong on Ir, and can change which is lowest."], "caution": "Some of these results are doubtful; see the notes after them.", "values": {"magnetic_order": "antiferromagnetic", "kind_of_order_is_decided_in_this_method": true, "net_moment_μB_per_formula_unit": 0.0, "site_moments_μB": {"Ir": [0.78, -0.78], "O1": [0.06, -0.06, 0.0], "O2": [0.28, -0.28]}, "with_spin_orbit": {"sizes_of_spin_moments_μB": {"Ir": 0.74, "O": {"from": 0.0, "to": 0.28}}}, "without_it_on_the_same_k_points": {"sizes_of_spin_moments_μB": {"Ir": 0.79, "O": {"from": 0.0, "to": 0.28}}}, "list_of_orders": [{"order": "the ground state's order (spins opposed in half of the Ir–Ir pairs at 3.06 Å, all at 4.99 Å and 1/4 at 5.07 Å)", "energy_meV_per_magnetic_atom": -13.2}, {"order": "spins opposed in none of the Ir–Ir pairs at 3.06 Å, all at 4.99 Å and none at 5.07 Å", "energy_meV_per_magnetic_atom": -11.8}, {"order": "spins opposed in all of the Ir–Ir pairs at 3.06 Å, all at 4.99 Å and half at 5.07 Å", "energy_meV_per_magnetic_atom": -8.6}, {"order": "spins opposed in all of the Ir–Ir pairs at 3.06 Å, none at 4.99 Å and half at 5.07 Å", "energy_meV_per_magnetic_atom": -8.6}, {"order": "parallel spins", "energy_meV_per_magnetic_atom": 0}]}, "structure": {"cell": {"a": 9.665, "b": 3.058, "c": 4.986, "beta": 102.65}, "sites": [["Li", "2a", 0, 0, 0], ["Li", "4i", 0.2516, 0, 0.7712], ["Ir", "2d", 0, 0.5, 0.5], ["O", "4i", 0.1128, 0, 0.3917], ["O", "4i", 0.38, 0, 0.1434]], "relaxed_in": "r²SCAN", "starting_structure": "a calculated one from the Open Quantum Materials Database"}, "ground_state": {"method": "r²SCAN", "program": "The DFT code, and the DFT code for spin–orbit coupling, in r²SCAN's locally collinear form", "energy_above_hull_meV_per_atom": 0}, "notes_on_the_results": {"notes": ["By their coarse meshes of k-points, the list's energies can be several meV off.", "Spins are opposed in half of the Ir–Ir pairs at 3.06 Å.", "This is the lowest state found from eight collinear starts. The list's distances and energies, per Ir, are from rougher runs with fewer k-points, on the structure relaxed from parallel spins. With the two compared states relaxed and with the full k-points, this state lies 13.4 meV per Ir below parallel spins. The list leaves out further states, from −5.9 up.", "Without a U, the gap in r²SCAN of a compound with moments on an open d shell can be several times too narrow.", "By the formula's charges, its Ir has four 5d electrons, and in an octahedron spin–orbit coupling usually leaves such an ion with no moment (J = 0). So the real crystal may well have no moments on Ir, and no order of them. In our tests K₂OsBr₆ and Ba₂YIrO₆ kept their moments even with the coupling, though both are really non-magnetic (Warzanowski et al., doi:10.1103/PhysRevB.108.125120, 2023; and Hammerath et al., arXiv:1707.06027, 2017).", "The two runs' gaps are 0.75 eV with the coupling and 1.02 eV without it, and the gap that is given adds that change to the ground state's own. The spins' common axis was held where it started, and another may be lower in energy.", "With spin–orbit coupling, Ir's spin density can point many ways within each atom, and r²SCAN has no unique form for that. The run with it takes the locally collinear form, which follows the spin's direction at each point. The gap and Ir's spin can depend strongly on that choice, and on the code. The projected form, which is the DFT code's default and takes only the spin along one axis, tends to give narrower gaps, and the multicollinear form wider ones. None is known to be the most accurate.", "The integral of the spin density's size, whatever its direction, is 1.91 μB per formula unit with the coupling and 1.98 without it."]}}